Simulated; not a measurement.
{"formula": "Ba4Ag2N", "space_group": "I4/mmm", "property": "plasma frequency and Fermi velocity", "method": {"name": "r²SCAN", "program": "The DFT code and BoltzTraP2 26.3.1", "known_error": "In our tests on 28 metals, its plasma frequencies missed the measured ones by 13% in the median and were mostly too high, most of all in the magnets Fe and FeSn, at 1.7 and 2.6 times the measured."}, "notes": ["BoltzTraP2 interpolated the bands from 525 irreducible k-points. The sums over the Fermi surface are at 300 K, without spin–orbit coupling. The plasma frequency is Drude's, unscreened. All electrons are taken to have one mean free path λ, which isn't calculated. Correlations that make electrons heavier are left out."], "values": {"plasma_frequency_eV": 2.25, "rms_fermi_velocity_1e5_m_per_s": 3.75, "resistivity_times_mean_free_path_1e-16_ohm_m2": 38.6, "lowest_plasma_frequency_eV": 1.63, "highest_plasma_frequency_eV": 2.51, "resistivity_times_mean_free_path_along_best_axis_1e-16_ohm_m2": 32.8, "resistivity_times_mean_free_path_along_worst_axis_1e-16_ohm_m2": 60.1}, "structure": {"cell": {"a": 5.535, "c": 16.724}, "sites": [["Ba", "4c", 0, 0.5, 0], ["Ba", "4e", 0, 0, 0.1634], ["Ag", "4e", 0, 0, 0.3666], ["N", "2a", 0, 0, 0]], "relaxed_in": "r²SCAN", "starting_structure": "a calculated one from the Alexandria database"}, "ground_state": {"method": "r²SCAN", "program": "dft", "energy_above_hull_meV_per_atom": 87, "magnetic_order": "none"}, "notes_on_the_results": {"notes": ["The plasma frequency is 2.51 eV in the ab plane and 1.63 along c, with a root mean square of 2.25. On their own k-mesh, these sums have 0.51 states per eV and atom at the Fermi level.", "The resistivity times λ is 32.8 × 10⁻¹⁶ Ω m² in the ab plane and 60.1 along c, with a harmonic mean of 38.6."]}, "run_times": {"this_property": ["r²SCAN single point with band energies, 2 runs (7 atoms, 200 k-points): 19 s (bands at 38 k-points) and 27 s (bands at 87 k-points) on 4 vCPUs (Intel Xeon).", "r²SCAN single point with band energies, 5 runs (7 atoms, 200 k-points): from 8 s (bands at 210 k-points) to 31 s (bands at 320 k-points) on 16 vCPUs (Intel Xeon), summing to 99 s.", "BoltzTraP2, band interpolation and Boltzmann transport, 4 runs (7 atoms): from 2 s (4 bands, 38 irreducible k-points) to 3 s (5 bands, 525 irreducible k-points) on 4 vCPUs (AMD EPYC), summing to 9 s.", "Together these used 30 vCPU-minutes."]}}